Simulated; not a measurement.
{"material": "amorphous Hf₀.₇Al₀.₃O₁.₈₅ on 4H-SiC", "family": "amorphous insulators on GaN and silicon carbide", "design": {"channel": "4H-SiC", "host": "Hf", "guest": "Al", "share": 0.3, "nitrogen": 0}, "what": "one cell of amorphous Hf₀.₇Al₀.₃O₁.₈₅", "formula": "Al12Hf28O74", "method": "Quenched from the melt with the learned potential PET-MAD, which also gave the vibrations, and relaxed with its cell in r²SCAN (our DFT code). The gap with vibrations is from one snapshot, so its difference from the gap at rest is noisy. A gap is at Γ. It passes over one filled level for every 20 anions, and up to as many empty ones that are spread over fewer than ten atoms. The optical permittivity is from r²SCAN in VASP.", "check_against_measurements": {"summary": "Barriers for holes were compared with 18 photoemission values from three groups, mostly of simple oxides on GaN. A change of insulator within one group's values was 0.63 eV off, against 1.03 eV for predicting no change, but among the metal oxides alone it was hardly better than predicting no change. Barriers for electrons failed the same check (1.6 eV off, no better than no change), and oxynitrides, the interface's own dipole and the other properties are unchecked.", "properties": {"barrier for holes": {"bar": "missed, with an error in a change of 0.63 eV, where 0.5 was allowed and predicting no change gives 1.03", "least_change_taken_as_resolved": "0.65 eV"}}, "failed": {"barrier for electrons": "an error in a change of 1.63 eV, against a bar of 0.50 and 1.60 for predicting no change"}}, "known_limit": "Against 12 measured cases on GaN and SiC, ten of this method's conduction edges were within about 0.8 eV, as often high as low. MgO's was about 3 eV too low, and that of an oxide of Al and Ti 1.5 eV too high. So a change in the barrier for electrons between insulators was no better than predicting none.", "caveats": ["By our own rule, a cell is partly crystallised if its cations' strongest Bragg peak is over half a perfect crystal's. Glassy ones have 0.15 to 0.4 of it, and some lie between.", "The hybrid's gaps of these glasses can miss those of real films by about 2 eV either way. Silica's is 9.9 eV against a measured 8.9 (Afanas'ev and Stesmans, 2000), and MgO's barriers on GaN are 2.3 eV for holes and 0.1 for electrons, against a measured 1.2 and 2.8 (Supardan and colleagues, 2019)."], "quench_ps": 13.8, "partly_crystallised": false, "density_g_cm3": 7.669, "optical_permittivity_zz": 3.78, "gap_ev": {"r2scan": 4.634, "hse06": 5.72, "dielectric_dependent_pbe0": 6.613, "dielectric_dependent_pbe0_with_vibrations": 6.47}, "cations": {"Al": {"anions_around": 4.417, "median_bond_angstrom": 1.786}, "Hf": {"anions_around": 6.464, "median_bond_angstrom": 2.116}}, "largest_force_left_ev_angstrom": 0.033, "structure_from_learned_potential": {"lattice_angstrom": [[11.24, 0.0, 0.0], [0.0, 11.24, 0.0], [0.0, 0.0, 11.24]], "sites_fractional": [["Hf", 0.3424, 0.5112, 0.5852], ["Al", 0.7046, 0.6798, 0.3556], ["Al", 0.3746, 0.3739, 0.1597], ["Al", 0.6074, 0.3258, 0.0662], ["Hf", 0.5341, 0.8938, 0.3337], ["O", 0.3777, 0.4923, 0.781], ["O", 0.0311, 0.5486, 0.8002], ["O", 0.6777, 0.6547, 0.1221], ["Hf", 0.9499, 0.0534, 0.4795], ["O", 0.2741, 0.8138, 0.4341], ["O", 0.5543, 0.8799, 0.506], ["O", 0.348, 0.0586, 0.3923], ["Hf", 0.5325, 0.5857, 0.1971], ["O", 0.7945, 0.1006, 0.5723], ["O", 0.3603, 0.5222, 0.2303], ["O", 0.3231, 0.2781, 0.2929], ["O", 0.6896, 0.82, 0.2782], ["O", 0.0334, 0.6777, 0.4928], ["O", 0.4736, 0.246, 0.1247], ["Al", 0.7206, 0.5767, 0.9803], ["O", 0.1037, 0.2881, 0.8483], ["Hf", 0.2919, 0.67, 0.3143], ["Al", 0.3049, 0.9129, 0.0888], ["Hf", 0.9456, 0.3826, 0.8484], ["O", 0.8781, 0.6064, 0.627], ["O", 0.1717, 0.9789, 0.2395], ["Hf", 0.3677, 0.0064, 0.7828], ["O", 0.926, 0.3877, 0.6676], ["O", 0.1869, 0.4142, 0.6707], ["Al", 0.8626, 0.358, 0.1227], ["O", 0.798, 0.7205, 0.9564], ["Hf", 0.3907, 0.2082, 0.4973], ["Hf", 0.7557, 0.4631, 0.6434], ["O", 0.7406, 0.4284, 0.0492], ["O", 0.8587, 0.6785, 0.3562], ["O", 0.4765, 0.7191, 0.3068], ["O", 0.6868, 0.2899, 0.23], ["Hf", 0.7284, 0.1095, 0.1985], ["O", 0.2265, 0.8904, 0.7156], ["Hf", 0.1647, 0.2191, 0.6796], ["O", 0.5665, 0.6122, 0.922], ["Hf", 0.8499, 0.0892, 0.9551], ["O", 0.4062, 0.9148, 0.9562], ["Hf", 0.4564, 0.7602, 0.8964], ["Hf", 0.05, 0.516, 0.5987], ["O", 0.9867, 0.3966, 0.0297], ["O", 0.7067, 0.6858, 0.5098], ["O", 0.5082, 0.4475, 0.0973], ["O", 0.9779, 0.8751, 0.1494], ["Hf", 0.0165, 0.0606, 0.1971], ["Hf", 0.0956, 0.9132, 0.8438], ["O", 0.748, 0.793, 0.7248], ["O", 0.2567, 0.3551, 0.0471], ["O", 0.7764, 0.972, 0.0791], ["O", 0.8042, 0.5208, 0.8397], ["O", 0.6719, 0.1783, 0.0195], ["Hf", 0.1761, 0.1889, 0.9979], ["O", 0.0225, 0.761, 0.9169], ["O", 0.323, 0.1273, 0.6452], ["O", 0.5743, 0.0625, 0.2716], ["O", 0.56, 0.1681, 0.4982], ["O", 0.8566, 0.0449, 0.3075], ["O", 0.029, 0.0772, 0.0073], ["O", 0.2098, 0.082, 0.8409], ["O", 0.9429, 0.6471, 0.139], ["O", 0.0045, 0.8113, 0.7], ["O", 0.7199, 0.043, 0.8174], ["O", 0.0336, 0.1616, 0.3634], ["Hf", 0.1518, 0.7958, 0.5787], ["Hf", 0.2154, 0.5586, 0.8312], ["Hf", 0.1044, 0.7423, 0.088], ["O", 0.1175, 0.2152, 0.1692], ["O", 0.0314, 0.4359, 0.4406], ["O", 0.4328, 0.375, 0.5346], ["O", 0.9341, 0.9914, 0.8227], ["O", 0.1758, 0.8897, 0.0003], ["O", 0.1945, 0.6364, 0.6634], ["Al", 0.1284, 0.4442, 0.0799], ["Hf", 0.8222, 0.7876, 0.1273], ["Hf", 0.3996, 0.1172, 0.2175], ["Hf", 0.8154, 0.953, 0.6945], ["O", 0.837, 0.2465, 0.8708], ["O", 0.4836, 0.1273, 0.8148], ["O", 0.2891, 0.7545, 0.1364], ["O", 0.8716, 0.4326, 0.262], ["O", 0.609, 0.5431, 0.6983], ["O", 0.16, 0.5758, 0.0058], ["O", 0.4853, 0.8474, 0.7491], ["O", 0.5713, 0.3601, 0.8997], ["O", 0.0303, 0.1288, 0.624], ["O", 0.8704, 0.8876, 0.5256], ["Hf", 0.9977, 0.5713, 0.31], ["Al", 0.6926, 0.2199, 0.5509], ["Al", 0.8743, 0.7276, 0.5135], ["Hf", 0.577, 0.7479, 0.6181], ["O", 0.8774, 0.1962, 0.1231], ["O", 0.7406, 0.3618, 0.4822], ["O", 0.4403, 0.6555, 0.5728], ["O", 0.6446, 0.5328, 0.3256], ["O", 0.1219, 0.6913, 0.267], ["O", 0.6819, 0.2975, 0.6887], ["O", 0.1013, 0.9481, 0.48], ["Al", 0.7341, 0.3997, 0.3306], ["Al", 0.5278, 0.4892, 0.824], ["O", 0.1167, 0.4511, 0.2321], ["O", 0.3021, 0.7042, 0.8695], ["Al", 0.2266, 0.9565, 0.382], ["Hf", 0.1387, 0.3047, 0.3424], ["Hf", 0.8986, 0.6888, 0.8067], ["Hf", 0.6352, 0.2041, 0.837], ["O", 0.2463, 0.5533, 0.4436], ["O", 0.3013, 0.0843, 0.0711], ["O", 0.4106, 0.9334, 0.2058], ["O", 0.2074, 0.2609, 0.5026]]}, "structure_after_r2scan": {"lattice_angstrom": [[11.328, 0.067, -0.228], [0.067, 10.951, 0.174], [-0.228, 0.174, 11.362]], "sites_fractional": [["Hf", 0.3486, 0.5056, 0.6082], ["Al", 0.7232, 0.6721, 0.3843], ["Al", 0.376, 0.3843, 0.1497], ["Al", 0.6042, 0.3308, 0.063], ["Hf", 0.5338, 0.8827, 0.335], ["O", 0.3673, 0.4659, 0.7947], ["O", 0.0335, 0.5423, 0.8085], ["O", 0.5854, 0.7329, 0.083], ["Hf", 0.9602, 0.048, 0.4762], ["O", 0.2973, 0.8212, 0.4162], ["O", 0.5636, 0.8634, 0.5071], ["O", 0.3461, 0.0629, 0.3838], ["Hf", 0.535, 0.6021, 0.1948], ["O", 0.8057, 0.1061, 0.5701], ["O", 0.3683, 0.526, 0.229], ["O", 0.3213, 0.2843, 0.2784], ["O", 0.6922, 0.7985, 0.2846], ["O", 0.0688, 0.6872, 0.5211], ["O", 0.4714, 0.2537, 0.1178], ["Al", 0.7214, 0.558, 0.9454], ["O", 0.1037, 0.2856, 0.8372], ["Hf", 0.2884, 0.6677, 0.3075], ["Al", 0.3009, 0.9179, 0.0865], ["Hf", 0.9461, 0.3744, 0.8339], ["O", 0.8847, 0.6145, 0.6305], ["O", 0.162, 0.9752, 0.2327], ["Hf", 0.3751, 0.996, 0.7908], ["O", 0.9213, 0.3901, 0.6586], ["O", 0.1921, 0.3975, 0.655], ["Al", 0.8668, 0.3585, 0.1144], ["O", 0.7946, 0.7, 0.9622], ["Hf", 0.3946, 0.1981, 0.5015], ["Hf", 0.7426, 0.4792, 0.6274], ["O", 0.7401, 0.437, 0.0497], ["O", 0.8747, 0.6692, 0.4062], ["O", 0.4717, 0.7102, 0.3178], ["O", 0.683, 0.2911, 0.2244], ["Hf", 0.7235, 0.1081, 0.1928], ["O", 0.2301, 0.8759, 0.718], ["Hf", 0.1735, 0.2069, 0.6746], ["O", 0.581, 0.608, 0.8897], ["Hf", 0.8477, 0.0835, 0.9533], ["O", 0.3971, 0.9178, 0.9595], ["Hf", 0.4831, 0.7622, 0.9293], ["Hf", 0.0562, 0.512, 0.6062], ["O", 0.9824, 0.4002, 0.0203], ["O", 0.6743, 0.6326, 0.5228], ["O", 0.5093, 0.4638, 0.0903], ["O", 0.9573, 0.884, 0.1292], ["Hf", 0.0125, 0.0701, 0.1935], ["Hf", 0.0952, 0.9137, 0.831], ["O", 0.7394, 0.7902, 0.7223], ["O", 0.2514, 0.375, 0.0321], ["O", 0.7549, 0.9705, 0.0733], ["O", 0.7965, 0.5132, 0.8173], ["O", 0.6675, 0.1802, 0.0172], ["Hf", 0.1706, 0.1925, 0.9915], ["O", 0.0177, 0.7653, 0.9141], ["O", 0.3298, 0.1123, 0.6435], ["O", 0.5781, 0.0572, 0.2738], ["O", 0.5642, 0.1625, 0.5035], ["O", 0.8593, 0.0424, 0.2996], ["O", 0.0275, 0.0891, 0.0058], ["O", 0.2103, 0.0797, 0.8354], ["O", 0.9153, 0.6537, 0.1629], ["O", 0.9727, 0.8187, 0.6995], ["O", 0.7216, 0.0415, 0.8134], ["O", 0.0368, 0.1607, 0.3553], ["Hf", 0.2245, 0.7672, 0.5739], ["Hf", 0.2239, 0.5526, 0.8627], ["Hf", 0.0939, 0.7566, 0.0923], ["O", 0.1132, 0.2325, 0.1603], ["O", 0.0455, 0.4402, 0.4438], ["O", 0.4229, 0.372, 0.5333], ["O", 0.9355, 0.0001, 0.8221], ["O", 0.17, 0.8949, 0.9941], ["O", 0.2026, 0.6205, 0.694], ["Al", 0.1194, 0.4448, 0.086], ["Hf", 0.8012, 0.7917, 0.1211], ["Hf", 0.4044, 0.1211, 0.2161], ["Hf", 0.8181, 0.9533, 0.6908], ["O", 0.8313, 0.2466, 0.8734], ["O", 0.4822, 0.1293, 0.8168], ["O", 0.2744, 0.7632, 0.1446], ["O", 0.8841, 0.4167, 0.2591], ["O", 0.572, 0.5287, 0.6811], ["O", 0.1422, 0.5891, 0.0217], ["O", 0.4974, 0.8486, 0.7692], ["O", 0.5773, 0.3618, 0.9003], ["O", 0.0383, 0.1155, 0.6237], ["O", 0.8658, 0.8935, 0.5179], ["Hf", 0.9931, 0.5732, 0.3127], ["Al", 0.6971, 0.2227, 0.5495], ["Al", 0.9274, 0.7475, 0.5433], ["Hf", 0.5709, 0.7396, 0.6347], ["O", 0.8723, 0.1946, 0.1176], ["O", 0.7391, 0.3654, 0.4735], ["O", 0.4005, 0.6912, 0.6116], ["O", 0.6756, 0.545, 0.2973], ["O", 0.1118, 0.6995, 0.2739], ["O", 0.6799, 0.3023, 0.6823], ["O", 0.1118, 0.939, 0.4784], ["Al", 0.7439, 0.3972, 0.3207], ["Al", 0.5176, 0.4836, 0.8197], ["O", 0.1232, 0.4633, 0.236], ["O", 0.338, 0.6736, 0.9112], ["Al", 0.2233, 0.9597, 0.3751], ["Hf", 0.1441, 0.3049, 0.3394], ["Hf", 0.899, 0.6847, 0.8073], ["Hf", 0.6345, 0.2049, 0.8318], ["O", 0.2602, 0.5814, 0.4663], ["O", 0.2967, 0.0903, 0.0739], ["O", 0.411, 0.9335, 0.2045], ["O", 0.2114, 0.2446, 0.4949]]}, "run_times": ["r²SCAN and HSE06 on the channel's crystal in our DFT code (8 atoms): 8 s on 16 vCPUs (Intel Xeon).", "melt, quench and vibrations of the glass with PET-MAD, 6 runs (114 atoms): 2,317 to 2,909 s each on 4 vCPUs (AMD EPYC).", "r²SCAN relaxation of the glass in our DFT code, 6 runs (114 atoms): 196 to 564 s each on 16 vCPUs (AMD EPYC, Intel Xeon).", "levels of the glass in our DFT code, once with HSE06 and twice with dielectric-dependent PBE0, 6 runs (114 atoms): 466 to 752 s each on 16 vCPUs (AMD EPYC).", "melt and quench of the insulator on the channel with PET-MAD, 10 runs (277 atoms): 1,115 to 5,587 s each on 16 vCPUs (AMD EPYC, Intel Xeon).", "r²SCAN relaxation of the stack in our DFT code, 10 runs (373 atoms): 176 to 544 s each on 16 vCPUs (AMD EPYC, Intel Xeon)."]}